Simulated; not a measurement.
{"formula": "RbBe2F5", "space_group": "C2", "property": "Raman spectrum", "method": {"name": "harmonic modes at Γ, from force constants, Born charges and Raman tensors by perturbation theory in r²SCAN, with Placzek's formula for a powder's areas at 532 nm and 300 K, off resonance", "program": "The DFT code, with our own scripts for the modes, their symmetries and their areas", "known_error": "In our tests on 40 insulators, half of 110 measured Raman lines were met within 1.4%, and nine in ten within 7%; the line of largest area was the one that is measured strongest in 8 of 10 crystals (whose spectra we took from memory), and no efficiency was set against a measured one."}, "notes": ["Strongest means of largest area. Widths aren't calculated, and a narrow line may stand taller.", "Only a few kinds of bond are examined in naming a mode's motion, so it may also stretch others.", "Stability away from Γ wasn't calculated.", "The remaining notes are on the crystal's structure and ground state.", "The gap of a halide in r²SCAN is typically 25 to 35% too narrow, by our tests."], "values": {"lines_allowed_by_symmetry": 21, "strongest_line_cm-1": 389, "strongest_line_percent_of_area": 40, "strongest_line_efficiency_1e-9_per_cm_per_sr": 5.3, "total_efficiency_1e-9_per_cm_per_sr": 13, "lines": [{"frequency_cm-1": 58, "symmetry": "A", "area_percent_of_strongest": 14, "kinetic_energy_and_motion": "F 76%, Rb 20%"}, {"frequency_cm-1": 77, "symmetry": "B", "area_percent_of_strongest": 3, "kinetic_energy_and_motion": "F 65%, Rb 29%"}, {"frequency_cm-1": 87, "symmetry": "B", "area_percent_of_strongest": 2, "kinetic_energy_and_motion": "Rb 57%, F 38%"}, {"frequency_cm-1": 109, "symmetry": "A", "area_percent_of_strongest": "<1", "kinetic_energy_and_motion": "F 60%, Rb 36%"}, {"frequency_cm-1": 111, "symmetry": "B", "area_percent_of_strongest": "<1", "kinetic_energy_and_motion": "F 70%, Rb 27%"}, {"frequency_cm-1": 185, "symmetry": "A", "area_percent_of_strongest": 27, "kinetic_energy_and_motion": "F 97%"}, {"frequency_cm-1": 220, "symmetry": "B", "area_percent_of_strongest": 27, "kinetic_energy_and_motion": "F 98%"}, {"frequency_cm-1": 225, "symmetry": "A", "area_percent_of_strongest": 24, "kinetic_energy_and_motion": "F 95%"}, {"frequency_cm-1": 274, "symmetry": "B", "area_percent_of_strongest": 1, "kinetic_energy_and_motion": "F 100%"}, {"frequency_cm-1": 337, "symmetry": "A", "area_percent_of_strongest": 2, "kinetic_energy_and_motion": "F 95%"}, {"frequency_cm-1": 389, "symmetry": "B", "area_percent_of_strongest": 20, "kinetic_energy_and_motion": "F 88%"}, {"frequency_cm-1": 389, "symmetry": "A", "area_percent_of_strongest": 100, "kinetic_energy_and_motion": "F 84%, Be 16%"}, {"frequency_cm-1": 424, "symmetry": "B", "area_percent_of_strongest": 2, "kinetic_energy_and_motion": "F 81%, Be 19%"}, {"frequency_cm-1": 441, "symmetry": "A", "area_percent_of_strongest": 10, "kinetic_energy_and_motion": "F 81%, Be 19%"}, {"frequency_cm-1": 643, "symmetry": "B", "area_percent_of_strongest": "<1", "kinetic_energy_and_motion": "F 97%; stretches Be–F"}, {"frequency_cm-1": 691, "symmetry": "B", "area_percent_of_strongest": 1, "kinetic_energy_and_motion": "Be 62%, F 38%; stretches Be–F"}, {"frequency_cm-1": 713, "symmetry": "A", "area_percent_of_strongest": "<1", "kinetic_energy_and_motion": "Be 64%, F 36%; stretches Be–F"}, {"frequency_cm-1": 774, "symmetry": "A", "area_percent_of_strongest": "<1", "kinetic_energy_and_motion": "Be 94%; stretches Be–F"}, {"frequency_cm-1": 784, "symmetry": "B", "area_percent_of_strongest": "<1", "kinetic_energy_and_motion": "Be 92%; stretches Be–F"}, {"frequency_cm-1": 938, "symmetry": "B", "area_percent_of_strongest": 1, "kinetic_energy_and_motion": "Be 79%, F 21%; stretches Be–F"}, {"frequency_cm-1": 969, "symmetry": "A", "area_percent_of_strongest": 15, "kinetic_energy_and_motion": "Be 78%, F 22%; stretches Be–F"}], "optical_modes_by_where_symmetry_allows_them": {"Raman and infrared": "10A + 11B"}, "mean_electronic_permittivity": 1.84}, "structure": {"cell": {"a": 8.184, "b": 4.474, "c": 6.157, "beta": 94.76}, "sites": [["Rb", "2a", 0, 0, 0], ["Be", "4c", 0.1657, 0.5839, 0.5885], ["F", "2b", 0, 0.7378, 0.5], ["F", "4c", 0.1622, 0.4804, 0.8179], ["F", "4c", 0.1967, 0.3265, 0.4248]], "relaxed_in": "r²SCAN", "starting_structure": "a calculated one from the Materials Project"}, "ground_state": {"method": "r²SCAN", "program": "dft", "energy_above_hull_meV_per_atom": 0, "magnetic_order": "none"}, "notes_on_the_results": {"notes": ["In the vibration at 389 cm⁻¹, with the largest move of an atom taken as 0.1 Å, the first-order changes of length include +0.03 to +0.05 Å for Be–F (1.49 to 1.58 Å long, and changing most at 1.56) and −0.08 to −0.01 Å for Rb–F (2.81 to 3.30 Å long, and changing most at 2.81).", "For the three strongest lines, the sites with at least 15% of the kinetic energy are: F2 (56%), F3 (25%) and Be (16%) in the A line at 389 cm⁻¹; F2 (86%) in the A line at 185 cm⁻¹; F2 (89%) in the B line at 220 cm⁻¹. An element's sites are numbered in the structure's order.", "Polar modes are given at their transverse frequencies, with only the Raman area that is scattered within about 15 cm⁻¹ of those. Their longitudinal and oblique waves scatter at other frequencies, up to 1050 cm⁻¹, and are left out of the lines, the total and the shares.", "The remaining notes are on the crystal's structure and ground state.", "The crystal's relaxation began in space group P1 with 8 atoms in the primitive cell, and ended within 0.03 Å of the higher symmetry of space group C2."]}, "run_times": {"this_property": ["r²SCAN DFPT Γ-point phonons, permittivity and Born charges with their ground state (8 atoms, 90 k-points, further k-points of its own for the field's response): 18 s on 16 vCPUs (AMD EPYC).", "r²SCAN DFPT Raman tensors and χ⁽²⁾ with their ground state (8 atoms, 48 k-points): 3.4 min on 16 vCPUs (Intel Xeon).", "Together these used 59 vCPU-minutes."]}}